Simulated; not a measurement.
{"formula": "Cu2MnAl", "space_group": "Fm-3m", "property": "relaxed structure and ground state", "method": {"name": "r²SCAN0", "program": "dft", "in_general": "The crystal is relaxed with density functional theory in a plane-wave PAW code, using r²SCAN0, a hybrid of r²SCAN with a quarter of exact exchange, with spin. DFT starts from a learned potential's guess (PET-MAD or PET-OMat) where that lies near the starting structure, and from the starting structure too where the guess goes far. A few collinear magnetic orders are tried wherever a moment survives, and the relaxation keeps the starting symmetry unless such an order lowers it. All this is at 0 K, for perfectly ordered crystals, without zero-point energy, spin–orbit coupling, a Hubbard U or long-range dispersion forces. Here r²SCAN relaxes each crystal first and searches its magnetic orders. r²SCAN0 then relaxes it again on a coarser k-mesh, and its energy is corrected to the usual mesh by the change that r²SCAN shows between the two. In HSE06, where we tested it, that leaves an error of about 2 meV per atom in an insulator, and up to 20 in a metal. Where both functionals give a crystal no moments and a gap of over 0.15 eV, and r²SCAN shows that the coarser mesh displaces its structure, that is corrected in the same way.", "caveats": ["In a magnetic alloy or element, r²SCAN0 has several states of the d orbitals, and one of lower symmetry may lie below this one. In our tests in HSE06 one did in four of eight such metals, by 0.04 to 0.21 eV per atom. Opposed spins can themselves lower the symmetry and reach such a state, so the difference between the two orders may be off by as much."]}, "notes": ["In a magnetic alloy or element, r²SCAN0 has several states of the d orbitals, and one of lower symmetry may lie below this one. In our tests in HSE06 one did in four of eight such metals, by 0.04 to 0.21 eV per atom. Opposed spins can themselves lower the symmetry and reach such a state, so the difference between the two orders may be off by as much.", "r²SCAN0 began from r²SCAN's result, and ran on a coarser k-mesh. Its energy is corrected to the usual mesh by the change that r²SCAN shows between the two, which in a metal leaves it uncertain by 5 to 20 meV per atom."], "structure": {"cell": {"a": 5.999}, "sites": [["Cu", "8c", 0.25, 0.25, 0.25], ["Mn", "4a", 0, 0, 0], ["Al", "4b", 0.5, 0.5, 0.5]], "relaxed_in": "r²SCAN0", "starting_structure": "a measured one from the Crystallography Open Database", "before_relaxation": {"space_group": "Fm-3m", "cell": {"a": 5.95}, "sites": [["Cu", "8c", 0.25, 0.25, 0.25], ["Mn", "4a", 0, 0, 0], ["Al", "4b", 0.5, 0.5, 0.5]]}}, "values": {"volume_Å3_per_atom": 13.49, "density_g_per_cm3": 6.43, "formation_energy_eV_per_atom": -0.229, "band_gap_eV": 0.0, "magnetic_order": "antiferromagnetic", "net_spin_moment_μB_per_formula_unit": 0.0, "largest_atomic_spin_moment_μB": 4.26}, "measured": ["Measured at an unlisted temperature: a = 5.950 Å (Wyckoff, The Structure of Crystals, second edition, 1931; COD 5910083). Cells that old were often given in kX units, and so may be 0.2% too short. The relaxed volume is 2.5% larger."], "notes_on_the_results": {"notes": ["Relaxed Cu₂MnAl: space group Fm-3m, 4 atoms in the primitive cell, 13.49 Å³ per atom, 6.43 g/cm³", "Neighbours: Cu has 4 Mn at 2.60 Å, 4 Al at 2.60 Å and 6 Cu at 3.00 Å. Mn has 8 Cu at 2.60 Å and 6 Al at 3.00 Å. Al has 8 Cu at 2.60 Å and 6 Mn at 3.00 Å.", "Formation energy: −0.229 eV per atom, from fcc Cu (space group Fm-3m), antiferromagnetic δ-Mn (space group Im-3m, not its usual form) and fcc Al (space group Fm-3m).", "Magnetism: undecided, since r²SCAN0 can't rank its best parallel and opposed orders. The results here are for the one that is antiferromagnetic, with no net moment. Spins are opposed in 2/3 of the Mn–Mn pairs at 4.24 Å and in none at 6.00 Å. The spins form alternating (100) layers, 3.0 Å apart. The moments within atomic spheres, whose radii are about 0.4 of each atom's shortest bond and so grow with it, are Mn ±4.26, Al ±0.03 μB. r²SCAN searched the magnetic orders from five collinear starts, and its best with opposed spins was then relaxed in r²SCAN0, as were parallel spins. In r²SCAN0 it lies 2.3 meV per Mn below them, give or take 80 on these k-meshes, which is too little to rank them. The order that can't be ranked against this one has a net moment. In r²SCAN itself, the best order with opposed spins lies 96 meV per Mn above parallel spins.", "This order strains the crystal by up to 1.9%, which is averaged out in the structure above.", "r²SCAN had relaxed the crystal to 12.88 Å³ per atom.", "Band gap (r²SCAN0): none, so it is a metal."]}, "run_times": {"this_calculation": ["r²SCAN single point, 12 runs (spin-polarised): from 4 s (4 atoms, 6×6×6 k-mesh) to 14 s (8 atoms, 768 k-points) on 4 vCPUs, summing to 1.7 min.", "r²SCAN single point (16 atoms, 384 k-points, spin-polarised): 16 s on 16 vCPUs (AMD EPYC).", "r²SCAN relaxation, 2 runs (4 atoms, spin-polarised): 7 s (9×9×9 k-mesh, 5 steps) and 10 s (16×16×16 k-mesh, 4 steps) on 4 vCPUs.", "r²SCAN relaxation, 4 runs (spin-polarised): from 8 s (8 atoms, 768 k-points, 4 steps) to 18 s (8 atoms, 392 k-points, 5 steps) on 16 vCPUs (AMD EPYC), summing to 56 s.", "r²SCAN0 single point, 4 runs (spin-polarised): from 41 s (4 atoms, 432 k-points) to 3.0 min (8 atoms, 216 k-points) on 16 vCPUs (AMD EPYC), summing to 6.9 min.", "r²SCAN0 relaxation, 2 runs (spin-polarised): 2.3 min (4 atoms, 432 k-points, 5 steps) and 6.4 min (8 atoms, 216 k-points, 6 steps) on 16 vCPUs (AMD EPYC).", "Together these used 4.6 vCPU-hours."]}}